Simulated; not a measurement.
{"series": "added HCl (1 for each (1×1) cell), on bare (100) faces of the class: group IV", "what_changes": "the material, and with it the slab's cell and thickness", "about": "These values are gathered from the members' own records, and the series may have further members that aren't given here. A pair of members is compared in the methods that have both. The methods disagree on it if two put it in opposite orders, each by more than any stated margin, and it's otherwise too close to tell if one is within that margin. Signs are counted likewise. A percentage is null where the mean size is within the margin. Agreement between methods doesn't show that they're right.", "quantities": [{"quantity": "the mean energy of HCl(g) → HCl(surface, split or whole), in eV"}, {"quantity": "the rise of the vacuum level over the slab's inside, in eV", "methods_and_checks": ["r²SCAN+rVV10, on the lowest structures that a search on learned potentials and DFT's relaxations found. A mean or a change counts from the starting surface. RPBE, rev-vdW-DF2 and HSE06 are single points on the r²SCAN+rVV10 structures and lattice, and of those only rev-vdW-DF2 has dispersion. The cell keeps the untreated lattice, so a modified layer can be strained. Energies have no zero-point, thermal or spin–orbit terms, and none is a barrier. Against measurements, r²SCAN+rVV10 overbound atoms on metals by a mean 12% of their bonds (28% for halogens), where RPBE erred by 5%, and its shifts of levels were off by 38%. Both missed our marks. No binding energy was checked on a semiconductor. A rebuilt layer's shift of levels depends on the structure that its search ended in, which all the methods share. In 76 such layers a second search moved it by a mean 22% (0.24 eV) in r²SCAN+rVV10, and by up to 2 eV, with a change of sign. It moved 78 plain overlayers' shifts by a mean 4%, and seven of those by 0.05 to 0.5 eV."], "members": [{"member": "bare Ge(100), with buckled dimers (p(2×2)), at 6.3 per nm²", "r²SCAN+rVV10": 1.0, "RPBE": 1.07, "rev-vdW-DF2": 1.07, "HSE06": 1.12}, {"member": "bare Si(100), with buckled dimers (p(2×2)), at 6.8 per nm²", "r²SCAN+rVV10": 0.34, "RPBE": 0.4, "rev-vdW-DF2": 0.41, "HSE06": 0.41}, {"member": "bare Si₀.₅Ge₀.₅(100), with buckled dimers (p(2×2)), at 6.5 per nm²", "r²SCAN+rVV10": 0.31}, {"member": "bare diamond(100), with symmetric dimers (2×1), at 15.8 per nm²", "note": "Its own record lists a doubt.", "RPBE": -0.49, "rev-vdW-DF2": -0.59, "HSE06": -0.46}]}]}